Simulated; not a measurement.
{"material": "amorphous Si₇₈B₁₄Ca₈ oxynitride with 78% N", "family": "silicate glasses and oxynitrides", "design": {"base": "Si", "second": "B", "second_percent": 14, "third": "Ca", "third_percent": 8, "fourth": null, "fourth_percent": 0, "nitrogen": 78}, "nominal_atomic_percent": {"B": 6.01, "Ca": 3.43, "N": 44.54, "O": 12.56, "Si": 33.46}, "method": "One cell of this glass, which learned potentials quenched from the melt and DFT then relaxed. One cell's values scatter about the glass's. Springs kept the hot anions from pairing. So fast a quench leaves more disorder than a real glass has, and the composition may really crystallise or unmix. VASP then calculated the cells in r²SCAN+rVV10 at one k-point, without spin. A learned potential proposes how the ions follow a strain or a field, and directions in which it slides are pinned. That can leave one cell's modulus a fifth too high. The moduli are Voigt's averages, an upper bound. Neighbours are counted within 1.32 times the cation's usual distance to its three nearest anions, and their means are over the cations. The mean bond length averages each kind of bond's median. The formation energy is from the elements' crystals and molecules, with no correction. The electrons' responses are plain r²SCAN's. The spectrum is of independent electrons on a finer mesh, with the empty bands raised by HSE06's shift. Tauc's line is fitted where α is 30,000 to 200,000 per cm, and no gap is given where it ends well below the cells' lowest transitions. The index is at 633 nm, from ε∞ in a finite field, with that spectrum's dispersion.", "check_against_measurements": {"summary": "Against measurements on dense films and bulk glasses of oxides and oxynitrides, this method's mean error, and its root-mean-square error in a change, were: density 1% low and 5% (45 cases); Young's modulus 18% low and 21% (29 cases); index 1% high and 3% (34 cases); dielectric constant κ 3% low and 37% (76 cases); Tauc gap 13% low and 23% (31 cases, and 1 with no value). Over amorphous materials of all sorts, they were 1% high and 2% for 50 bond lengths, and 1% high and 13% for 53 coordination numbers. No formation energy or thermal conductivity was compared.", "properties": {"density": {"bar": "met", "least_change_taken_as_resolved": "12%"}, "Young's modulus": {"bar": "missed, with an error in a change of 21% (23% among films), against a bar of 11% and 64% for predicting no change", "least_change_taken_as_resolved": "26%"}, "refractive index": {"bar": "missed, with an error in a change of 4.1% among films, against a bar of 3.5% and 19% for predicting no change", "least_change_taken_as_resolved": "7%"}, "dielectric constant κ": {"bar": "missed, with an error in a change of 37% (45% among films), against a bar of 15% and 90% for predicting no change", "least_change_taken_as_resolved": "45%"}, "Tauc gap": {"bar": "missed, with an error in a change of 23%, against a bar of 9% and 39% for predicting no change", "least_change_taken_as_resolved": "26%"}, "mean bond length": {"bar": "missed, with an error in a change of 2.7% among films, against a bar of 2% and 22% for predicting no change", "least_change_taken_as_resolved": "4%"}, "mean coordination number": {"bar": "missed, with an error in a change of 13% (15% among films), against a bar of 10% and 69% for predicting no change", "least_change_taken_as_resolved": "17%"}}}, "atoms_in_the_cell": {"B": 6, "Ca": 4, "N": 44, "O": 13, "Si": 33}, "density_g_per_cm3": 2.791, "youngs_modulus_gpa": 185.751, "mean_coordination": 4.116, "mean_bond_length_angstrom": 1.821, "formation_energy_ev_per_atom": -1.485, "static_dielectric_constant": 7.939, "refractive_index": 1.897, "tauc_gap_ev": 5.011, "bulk_modulus_gpa": 124.496, "shear_modulus_gpa": 74.221, "electronic_dielectric_constant": 3.509, "hse06_gap_between_levels_at_gamma_ev": 4.702, "failures": [], "structure_from_the_learned_potential": {"cubic_cell_side_angstrom": 10.587, "positions_angstrom": {"B": [[3.547, 9.206, 10.354], [6.799, 3.827, 2.813], [5.978, 9.733, 10.56], [6.271, 1.502, 0.558], [0.529, 7.002, 4.874], [2.781, 2.617, 10.274]], "Ca": [[4.844, 6.629, 2.927], [6.785, 1.534, 4.806], [0.196, 5.075, 0.599], [7.31, 6.242, 0.655]], "N": [[5.94, 6.879, 8.176], [3.748, 6.008, 6.446], [2.266, 9.015, 0.316], [8.518, 1.798, 9.141], [2.019, 2.657, 8.989], [3.442, 10.218, 2.592], [9.779, 1.355, 2.091], [0.111, 3.529, 3.059], [5.222, 1.676, 1.589], [10.4, 4.701, 8.877], [4.591, 9.995, 0.249], [8.06, 9.718, 8.516], [2.351, 8.603, 6.833], [3.629, 8.322, 9.129], [6.894, 0.257, 0.186], [6.301, 8.464, 9.957], [8.229, 7.243, 4.004], [7.728, 8.473, 6.457], [2.391, 5.133, 2.27], [2.032, 6.138, 10.244], [8.637, 7.176, 9.131], [3.855, 2.94, 6.839], [4.147, 8.486, 4.795], [2.821, 3.638, 4.662], [7.816, 3.128, 3.284], [1.926, 6.639, 4.82], [8.839, 3.827, 0.756], [8.51, 5.732, 6.728], [0.535, 8.138, 8.928], [8.828, 9.262, 2.734], [4.722, 6.288, 0.313], [3.618, 3.704, 0.271], [6.288, 9.65, 4.261], [10.426, 2.305, 7.171], [0.129, 6.808, 3.465], [7.736, 4.535, 8.835], [10.391, 7.506, 5.989], [6.43, 2.798, 10.55], [9.54, 9.87, 0.076], [5.745, 4.43, 2.236], [9.675, 7.217, 1.019], [4.485, 1.009, 4.73], [10.424, 10.034, 6.852], [2.137, 1.212, 6.298]], "O": [[2.019, 2.038, 2.87], [3.518, 0.334, 8.28], [5.145, 9.295, 7.019], [0.718, 9.824, 2.323], [8.269, 0.741, 6.451], [5.999, 6.982, 5.499], [7.793, 2.992, 6.624], [1.563, 4.449, 6.94], [5.967, 4.639, 6.528], [0.101, 1.076, 4.632], [6.458, 7.865, 2.163], [2.825, 1.401, 0.346], [2.585, 7.732, 2.497]], "Si": [[9.729, 8.16, 10.136], [0.637, 8.532, 7.208], [5.057, 7.315, 9.601], [3.652, 9.402, 7.701], [9.171, 3.039, 2.204], [8.651, 7.143, 5.705], [1.892, 3.701, 3.201], [3.062, 7.479, 5.711], [8.79, 1.998, 7.456], [8.327, 0.19, 9.801], [5.161, 3.334, 1.023], [9.781, 10.264, 1.749], [7.285, 8.127, 8.509], [3.27, 5.4, 0.458], [1.965, 7.705, 9.765], [0.757, 3.591, 8.074], [1.762, 6.494, 3.118], [2.905, 1.795, 7.748], [7.431, 4.472, 7.149], [4.418, 10.062, 4.037], [8.696, 9.84, 6.974], [5.854, 8.637, 5.639], [3.016, 4.396, 6.249], [0.411, 1.788, 3.217], [9.092, 5.628, 8.428], [0.486, 0.987, 6.225], [7.985, 3.27, 9.983], [2.183, 9.233, 1.992], [9.443, 7.594, 2.694], [3.361, 2.07, 5.349], [7.328, 8.624, 3.287], [5.396, 6.124, 6.762], [3.954, 0.637, 1.286]]}}, "structure_relaxed_by_dft": {"cubic_cell_side_angstrom": 10.554, "positions_angstrom": {"B": [[3.536, 9.198, 10.32], [6.786, 3.831, 2.812], [5.97, 9.696, 10.554], [6.247, 1.496, 0.567], [0.527, 6.96, 4.852], [2.768, 2.601, 10.25]], "Ca": [[4.83, 6.622, 2.922], [6.762, 1.539, 4.802], [0.194, 5.061, 0.609], [7.273, 6.241, 0.629]], "N": [[5.924, 6.858, 8.148], [3.733, 5.992, 6.45], [2.253, 9.004, 0.309], [8.487, 1.793, 9.115], [2.003, 2.648, 8.968], [3.425, 10.18, 2.597], [9.735, 1.358, 2.074], [0.118, 3.515, 3.036], [5.21, 1.678, 1.618], [10.371, 4.7, 8.863], [4.585, 9.971, 0.258], [8.012, 9.697, 8.483], [2.347, 8.593, 6.8], [3.618, 8.301, 9.099], [6.89, 0.253, 0.221], [6.285, 8.43, 9.938], [8.2, 7.221, 3.977], [7.696, 8.44, 6.426], [2.388, 5.109, 2.257], [2.021, 6.123, 10.22], [8.617, 7.156, 9.09], [3.842, 2.928, 6.836], [4.148, 8.448, 4.78], [2.828, 3.629, 4.652], [7.788, 3.114, 3.298], [1.927, 6.612, 4.803], [8.793, 3.833, 0.761], [8.477, 5.706, 6.693], [0.54, 8.112, 8.885], [8.803, 9.232, 2.715], [4.709, 6.262, 0.314], [3.601, 3.688, 0.278], [6.271, 9.628, 4.245], [10.394, 2.302, 7.142], [0.121, 6.766, 3.443], [7.706, 4.516, 8.796], [10.355, 7.476, 5.958], [6.391, 2.79, 10.51], [9.523, 9.835, 0.062], [5.738, 4.443, 2.233], [9.655, 7.196, 1.003], [4.481, 1.005, 4.723], [10.386, 9.997, 6.826], [2.137, 1.194, 6.289]], "O": [[2.028, 2.024, 2.864], [3.522, 0.339, 8.274], [5.138, 9.267, 6.995], [0.711, 9.805, 2.33], [8.244, 0.738, 6.417], [5.991, 6.944, 5.47], [7.76, 2.973, 6.592], [1.55, 4.444, 6.911], [5.937, 4.609, 6.489], [0.1, 1.068, 4.61], [6.423, 7.856, 2.145], [2.814, 1.385, 0.352], [2.567, 7.706, 2.48]], "Si": [[9.71, 8.132, 10.089], [0.638, 8.502, 7.173], [5.039, 7.291, 9.572], [3.644, 9.382, 7.673], [9.13, 3.041, 2.211], [8.618, 7.109, 5.671], [1.893, 3.688, 3.202], [3.059, 7.455, 5.698], [8.763, 1.994, 7.43], [8.301, 0.188, 9.774], [5.145, 3.329, 1.038], [9.747, 10.235, 1.732], [7.259, 8.101, 8.482], [3.257, 5.381, 0.462], [1.963, 7.686, 9.731], [0.746, 3.586, 8.048], [1.755, 6.466, 3.106], [2.896, 1.785, 7.739], [7.4, 4.451, 7.114], [4.409, 10.028, 4.033], [8.659, 9.807, 6.947], [5.855, 8.605, 5.621], [3.014, 4.382, 6.241], [0.414, 1.769, 3.19], [9.059, 5.609, 8.393], [0.486, 0.978, 6.204], [7.945, 3.26, 9.955], [2.17, 9.21, 1.983], [9.415, 7.564, 2.676], [3.358, 2.06, 5.341], [7.303, 8.611, 3.267], [5.383, 6.099, 6.736], [3.944, 0.637, 1.302]]}}, "run_times": ["melt and quench on the learned potential PET-MAD-S 1.6, 6 runs (98 to 100 atoms): 6,685 to 7,500 s each on 4 vCPUs (AMD EPYC).", "r²SCAN+rVV10 relaxation in VASP, 6 runs (98 to 100 atoms): 194 to 323 s each on 16 vCPUs (AMD EPYC, Intel Xeon).", "r²SCAN response to a field in VASP, 4 runs (98 to 100 atoms): 521 to 625 s each on 16 vCPUs (AMD EPYC, Intel Xeon).", "r²SCAN+rVV10 force constants in VASP, 4 runs (98 to 100 atoms): 381 to 623 s each on 16 vCPUs (AMD EPYC, Intel Xeon).", "r²SCAN+rVV10 elastic constants in VASP, 6 runs (98 to 100 atoms): 494 to 839 s each on 16 vCPUs (AMD EPYC, Intel Xeon).", "HSE06 levels in VASP, 4 runs (98 to 100 atoms): 93 to 380 s each on 16 vCPUs (AMD EPYC).", "r²SCAN optical spectrum in VASP, 4 runs (98 to 100 atoms): 316 to 538 s each on 16 vCPUs (AMD EPYC, Intel Xeon)."]}